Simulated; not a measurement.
{"formula": "KCeGaS4", "space_group": "P2_1/m", "property": "band gap", "method": {"name": "HSE06, without phonons or spin–orbit coupling, but for the values that name the coupling", "program": "dft", "known_error": "In our three tests on gaps that end in an empty f level, HSE06 without spin–orbit coupling lay 0 to 1.1 eV above the measured optical gap."}, "notes": ["The remaining notes are on the crystal's structure and ground state.", "r²SCAN leaves the 4f electron of trivalent Ce at the Fermi level, which can make an insulator a metal. A partly filled 4f shell has several states in r²SCAN, and a calculation can end in one that is up to 0.1 eV per atom above the lowest."], "caution": "The crystal's structure or ground state is in some doubt; see the notes after the results.", "structure": {"cell": {"a": 6.483, "b": 6.508, "c": 8.616, "beta": 108.32}, "sites": [["K", "2e", 0.2468, 0.25, 0.4427], ["Ce", "2e", 0.2648, 0.25, 0.9429], ["Ga", "2e", 0.7257, 0.25, 0.8231], ["S", "2e", 0.9273, 0.25, 0.657], ["S", "2e", 0.9439, 0.25, 0.0855], ["S", "4f", 0.485, 0.5115, 0.7882]], "relaxed_in": "r²SCAN+rVV10", "starting_structure": "a calculated one from the Alexandria database"}, "values": {"band_gap_eV": 1.26, "gap_type": "direct", "valence_top_at": "Γ", "conduction_bottom_at": "Γ", "least_direct_gap_eV": 1.26, "band_gap_with_spin_orbit_eV": 1.17}, "ground_state": {"method": "r²SCAN+rVV10", "program": "dft", "energy_above_hull_meV_per_atom": 79, "band_gap_eV": 0.48, "magnetic_order": "none"}, "notes_on_the_results": {"notes": ["The gap with spin–orbit coupling is HSE06's, less the 0.09 eV that the coupling takes from the gap in r²SCAN on this structure.", "The remaining notes are on the crystal's structure and ground state.", "Its Ce comes out tetravalent, with no moment, which is doubtful in a compound without N, O, F or Cl: in our tests Ce was trivalent in all 30 such compounds that had a gap and a measured structure, though most of their formulas ask for that. So the real crystal, if it exists, may have moments on Ce, and then a narrower gap or none, whatever the method's usual error."]}, "run_times": {"this_property": ["HSE06 single point with band energies (14 atoms, 54 k-points, bands at 7 k-points): 5.8 min on 16 vCPUs (Intel Xeon).", "r²SCAN single point (14 atoms, 30 k-points): 14 s on 4 vCPUs (Intel Xeon).", "r²SCAN single point (14 atoms, 120 k-points): 15 s on 16 vCPUs (Intel Xeon).", "r²SCAN single point with band energies, 2 runs (14 atoms, 72 k-points): 4 s (bands at 20 k-points) and 17 s (bands at 129 k-points) on 16 vCPUs.", "r²SCAN+SOC single point with band energies (14 atoms, 48 k-points, with a search for the band edges over many further k-points): 9 s on 16 vCPUs (AMD EPYC).", "Together these used 1.7 vCPU-hours.", "Of these, the runs added for a study of the band edges with spin–orbit coupling (methods run: r²SCAN, r²SCAN+SOC) used 13 vCPU-minutes.", "A calculation may also rest on runs that weren't added for it."]}}